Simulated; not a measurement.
{"series": "Ions by the loss of F from TaFₙCl, in the gas", "what_changes": "the number of F ligands, n", "about": "These values are gathered from the members' own records, and the series may have further members that aren't given here. A pair of members is compared in the methods that have both. The methods disagree on it if two put it in opposite orders, each by more than any stated margin, and it's otherwise too close to tell if one is within that margin. Signs are counted likewise. A percentage is null where the mean size is within the margin. Agreement between methods doesn't show that they're right.", "quantities": [{"quantity": "the threshold at 0 K of dissociative attachment, with the electron on what is lost, in eV", "methods_and_checks": ["A threshold is the least energy that an electron has to bring for the parts at rest, with no barrier or resonance calculated, and a negative one means that the step gives out energy. Single points in PySCF, in a triple-zeta basis with diffuse functions (quadruple zeta for CCSD(T)), on ωB97X-D3(BJ) structures, with a shared spin–orbit shift and, unless the value is vertical, zero-point energy. A member may never have been made. Each ion has the lowest form that any start reached. Other isomers weren't searched for, and may lie lower. Thresholds of attachment aren't checked against measurements."], "members": [{"member": "e⁻ + TaFCl → TaCl + F⁻", "note": "The methods disagree on the spin of TaCl: the quintet is lower in PBE0-D3(BJ) and r²SCAN-D4, by up to 0.22 eV. The relaxed TaCl is taken as the triplet in every method. The spin–orbit shift, which is only rough for a transition metal's ions, is 0.40 eV for this value. Its own record has more doubts.", "ωB97M-V": 3.11, "PBE0-D3(BJ)": 3.5, "r²SCAN-D4": 3.7, "B2GP-PLYP-D3(BJ)": 3.31, "CCSD(T)": 3.23}, {"member": "e⁻ + TaF3Cl → TaF2Cl + F⁻", "ωB97M-V": 2.38, "PBE0-D3(BJ)": 2.54, "r²SCAN-D4": 2.68, "B2GP-PLYP-D3(BJ)": 2.41, "CCSD(T)": 2.33}, {"member": "e⁻ + TaF4Cl → TaF3Cl + F⁻", "ωB97M-V": 2.51, "PBE0-D3(BJ)": 2.55, "r²SCAN-D4": 2.71, "B2GP-PLYP-D3(BJ)": 2.56, "CCSD(T)": 2.56}], "agreement": {"margin": 0.05, "all methods": {"on_each_member's_sign": {"agree": 3, "disagree": 0}, "on_each_pair's_order": {"agree": 2, "disagree": 0, "too_close_to_tell": 1}}, "PBE0-D3(BJ) against ωB97M-V": {"on_each_member's_sign": {"agree": 3, "disagree": 0}, "on_each_pair's_order": {"agree": 2, "disagree": 0, "too_close_to_tell": 1}, "mean_difference": 0.197, "mean_absolute_difference_as_percent_of_the_mean_size": 7.4, "mean_absolute_difference_in_changes_between_members_as_percent_of_their_mean_size": 47.9}, "r²SCAN-D4 against ωB97M-V": {"on_each_member's_sign": {"agree": 3, "disagree": 0}, "on_each_pair's_order": {"agree": 2, "disagree": 0, "too_close_to_tell": 1}, "mean_difference": 0.363, "mean_absolute_difference_as_percent_of_the_mean_size": 13.6, "mean_absolute_difference_in_changes_between_members_as_percent_of_their_mean_size": 53.4}, "B2GP-PLYP-D3(BJ) against ωB97M-V": {"on_each_member's_sign": {"agree": 3, "disagree": 0}, "on_each_pair's_order": {"agree": 3, "disagree": 0}, "mean_difference": 0.0933, "mean_absolute_difference_as_percent_of_the_mean_size": 3.5, "mean_absolute_difference_in_changes_between_members_as_percent_of_their_mean_size": 23.3}, "CCSD(T) against ωB97M-V": {"on_each_member's_sign": {"agree": 3, "disagree": 0}, "on_each_pair's_order": {"agree": 3, "disagree": 0}, "mean_difference": 0.04, "mean_absolute_difference_as_percent_of_the_mean_size": 2.8, "mean_absolute_difference_in_changes_between_members_as_percent_of_their_mean_size": 23.3}}}, {"quantity": "the threshold at 0 K of dissociative ionisation, in eV", "methods_and_checks": ["A threshold is the least energy that an electron has to bring for the parts at rest, with no barrier or resonance calculated, and a negative one means that the step gives out energy. Single points in PySCF, in a triple-zeta basis with diffuse functions (quadruple zeta for CCSD(T)), on ωB97X-D3(BJ) structures, with a shared spin–orbit shift and, unless the value is vertical, zero-point energy. A member may never have been made. Each ion has the lowest form that any start reached. Other isomers weren't searched for, and may lie lower. The check that follows covers only the members that are marked as within it. On 16 measured thresholds of dissociative ionisation (of halomethanes, three hydrides and three carbonyls), ωB97M-V is off by a mean of 0.25 eV (2.1%), which passes the limit of 3% that was set beforehand, as do its trends."], "members": [{"member": "e⁻ + TaFCl → TaCl⁺ + F + 2 e⁻", "note": "The doublet of TaFCl lies too close to its quartet to be sure of its spin.", "ωB97M-V": 14.06, "PBE0-D3(BJ)": 13.99, "r²SCAN-D4": 14.15, "B2GP-PLYP-D3(BJ)": 14.09, "CCSD(T)": 14.12}, {"member": "e⁻ + TaF4Cl → TaF3Cl⁺ + F + 2 e⁻", "ωB97M-V": 13.38, "PBE0-D3(BJ)": 13.24, "r²SCAN-D4": 13.39, "B2GP-PLYP-D3(BJ)": 13.35, "CCSD(T)": 13.39}], "agreement": {"margin": 0.05, "all methods": {"on_each_member's_sign": {"agree": 2, "disagree": 0}, "on_each_pair's_order": {"agree": 1, "disagree": 0}}, "PBE0-D3(BJ) against ωB97M-V": {"on_each_member's_sign": {"agree": 2, "disagree": 0}, "on_each_pair's_order": {"agree": 1, "disagree": 0}, "mean_difference": -0.105, "mean_absolute_difference_as_percent_of_the_mean_size": 0.8, "mean_absolute_difference_in_changes_between_members_as_percent_of_their_mean_size": 10.3}, "r²SCAN-D4 against ωB97M-V": {"on_each_member's_sign": {"agree": 2, "disagree": 0}, "on_each_pair's_order": {"agree": 1, "disagree": 0}, "mean_difference": 0.05, "mean_absolute_difference_as_percent_of_the_mean_size": 0.4, "mean_absolute_difference_in_changes_between_members_as_percent_of_their_mean_size": 11.8}, "B2GP-PLYP-D3(BJ) against ωB97M-V": {"on_each_member's_sign": {"agree": 2, "disagree": 0}, "on_each_pair's_order": {"agree": 1, "disagree": 0}, "mean_difference": 0.0, "mean_absolute_difference_as_percent_of_the_mean_size": 0.2, "mean_absolute_difference_in_changes_between_members_as_percent_of_their_mean_size": 8.8}, "CCSD(T) against ωB97M-V": {"on_each_member's_sign": {"agree": 2, "disagree": 0}, "on_each_pair's_order": {"agree": 1, "disagree": 0}, "mean_difference": 0.035, "mean_absolute_difference_as_percent_of_the_mean_size": 0.3, "mean_absolute_difference_in_changes_between_members_as_percent_of_their_mean_size": 7.4}}}, {"quantity": "the threshold at 0 K of dissociative attachment, with the electron on what remains, in eV", "methods_and_checks": ["A threshold is the least energy that an electron has to bring for the parts at rest, with no barrier or resonance calculated, and a negative one means that the step gives out energy. Single points in PySCF, in a triple-zeta basis with diffuse functions (quadruple zeta for CCSD(T)), on ωB97X-D3(BJ) structures, with a shared spin–orbit shift and, unless the value is vertical, zero-point energy. A member may never have been made. Each ion has the lowest form that any start reached. Other isomers weren't searched for, and may lie lower. Thresholds of attachment aren't checked against measurements."], "members": [{"member": "e⁻ + TaFCl → TaCl⁻ + F", "note": "The spin–orbit shift, which is only rough for a transition metal's ions, is 0.36 eV for this value. The doublet of TaFCl lies too close to its quartet to be sure of its spin.", "ωB97M-V": 5.32, "PBE0-D3(BJ)": 5.49, "r²SCAN-D4": 5.72, "B2GP-PLYP-D3(BJ)": 5.51, "CCSD(T)": 5.42}, {"member": "e⁻ + TaF4Cl → TaF3Cl⁻ + F", "ωB97M-V": 3.84, "PBE0-D3(BJ)": 4.0, "r²SCAN-D4": 4.31, "B2GP-PLYP-D3(BJ)": 3.96, "CCSD(T)": 3.82}], "agreement": {"margin": 0.05, "all methods": {"on_each_member's_sign": {"agree": 2, "disagree": 0}, "on_each_pair's_order": {"agree": 1, "disagree": 0}}, "PBE0-D3(BJ) against ωB97M-V": {"on_each_member's_sign": {"agree": 2, "disagree": 0}, "on_each_pair's_order": {"agree": 1, "disagree": 0}, "mean_difference": 0.165, "mean_absolute_difference_as_percent_of_the_mean_size": 3.6, "mean_absolute_difference_in_changes_between_members_as_percent_of_their_mean_size": 0.7}, "r²SCAN-D4 against ωB97M-V": {"on_each_member's_sign": {"agree": 2, "disagree": 0}, "on_each_pair's_order": {"agree": 1, "disagree": 0}, "mean_difference": 0.435, "mean_absolute_difference_as_percent_of_the_mean_size": 9.5, "mean_absolute_difference_in_changes_between_members_as_percent_of_their_mean_size": 4.7}, "B2GP-PLYP-D3(BJ) against ωB97M-V": {"on_each_member's_sign": {"agree": 2, "disagree": 0}, "on_each_pair's_order": {"agree": 1, "disagree": 0}, "mean_difference": 0.155, "mean_absolute_difference_as_percent_of_the_mean_size": 3.4, "mean_absolute_difference_in_changes_between_members_as_percent_of_their_mean_size": 4.7}, "CCSD(T) against ωB97M-V": {"on_each_member's_sign": {"agree": 2, "disagree": 0}, "on_each_pair's_order": {"agree": 1, "disagree": 0}, "mean_difference": 0.04, "mean_absolute_difference_as_percent_of_the_mean_size": 1.3, "mean_absolute_difference_in_changes_between_members_as_percent_of_their_mean_size": 8.1}}}]}